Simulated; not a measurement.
{"formula": "NaCrAsO", "space_group": "Pmma", "property": "electric field gradients and quadrupole couplings", "method": {"name": "r²SCAN", "program": "dft", "known_error": "In our tests on 74 crystals, none a known magnet or with a U, 83 quadrupole couplings lay typically 10% from the measured ones, but small ones can be far off, and in four salts with nearly degenerate d orbitals Fe's Mössbauer splittings were mostly 1.6 to 3 times too large."}, "notes": ["The gradients are for atoms at rest. Vzz is the tensor's principal value of largest size. A coupling is the size of eQVzz/h, for the isotope's tabulated quadrupole moment Q (Stone, IAEA, INDC(NDS)-0833, 2021).", "The gradients are those of the magnetic state, whose order, uneven filling of the orbitals or slight distortion can give a site a gradient or an asymmetry that the structure's symmetry forbids. Where it makes a site's atoms differ, the largest is given. An NQR line leaves out the hyperfine field of that order, which would split it.", "The remaining notes are on the crystal's structure and ground state.", "r²SCAN can give a metal moments that are too large, or that the real one lacks, and can choose the wrong order."], "caution": "Some of these results are doubtful; see the notes after them.", "values": {"sites": {"Na": {"Vzz_1e21_V_per_m2": 1.56, "asymmetry": 0.07, "isotope": "23Na", "quadrupole_coupling_size_MHz": 3.91, "highest_NQR_line_MHz": 1.96}, "Cr": {"Vzz_1e21_V_per_m2": -8.23, "asymmetry": 0.36, "isotope": "53Cr", "quadrupole_coupling_size_MHz": 29.9, "highest_NQR_line_MHz": 15.3}, "As": {"Vzz_1e21_V_per_m2": -12.1, "asymmetry": 0.86, "Vzz_axis": "along c", "isotope": "75As", "quadrupole_coupling_size_MHz": 91.0, "highest_NQR_line_MHz": 50.8}, "O": {"Vzz_1e21_V_per_m2": -1.88, "asymmetry": 0.47, "isotope": "17O", "quadrupole_coupling_size_MHz": 1.16, "highest_NQR_line_MHz": 0.335}}}, "structure": {"cell": {"a": 5.557, "b": 3.508, "c": 6.959}, "sites": [["Na", "2e", 0.25, 0, 0.3709], ["Cr", "2b", 0, 0.5, 0], ["As", "2e", 0.25, 0, 0.8069], ["O", "2f", 0.25, 0.5, 0.1789]], "relaxed_in": "r²SCAN", "starting_structure": "a calculated one from the Open Quantum Materials Database"}, "ground_state": {"method": "r²SCAN", "program": "dft", "energy_above_hull_meV_per_atom": 266, "magnetic_order": "ferromagnetic"}, "notes_on_the_results": {"notes": ["By Löwdin's projections, As's p orbital along the axis of Vzz holds 1.45 electrons, and the two across it 1.21 each on average. These counts move charge from anions to cations, so they compare only between sites with like neighbours, and to about 0.03 electron. In our tests such counts followed large changes of a gradient, but not always those of about 10%.", "At Na, Cr and O, a coarser mesh of k-points may change the gradient by up to a quarter, or by 0.04 × 10²¹ V/m² where it is small.", "Where the asymmetry is near 1, Vzz's sign and axis say little."]}, "run_times": {"this_property": ["r²SCAN single point with electric field gradients, 2 runs (8 atoms, spin-polarised): 61 s (1,372 k-points) and 96 s (2,916 k-points) on 16 vCPUs (Intel Xeon).", "r²SCAN single point (8 atoms, 672 k-points, spin-polarised): 45 s on 16 vCPUs (Intel Xeon).", "Together these used 54 vCPU-minutes."]}}